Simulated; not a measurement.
{"formula": "Gd2SiI2", "space_group": "P-3m1", "property": "orbital make-up of the electronic states", "method": {"name": "r²SCAN+rVV10, with Löwdin's projections of the states", "program": "our DFT code", "known_error": "In our tests on 61 crystals, our DFT code and VASP agreed within 0.05 eV on a centre and 1 point on a share nine times in ten, but another choice of orbitals often changes a share by 10 to 60% of itself, and typically moves a centre by 0.1 eV, or by 0.3 for an early metal's d and 0.7 for a metal's p."}, "notes": ["Our DFT code projects the states on free atoms' orbitals, made orthogonal by Löwdin's method, and our own script averages over energy, so counts and shares are approximate.", "A shell's centre is the mean energy of the middle 80% of its filled states, over all its element's atoms, and its marks are the means around their 10% and 90% points. Its count includes its share of the bonds, so a formally empty shell has one too.", "r²SCAN puts Gd's filled 4f states about 3 eV too high, and its empty ones too low.", "Energies are from the valence-band top, and states are counted down to −12 eV, or −17 for Gd 5d, Si 3p and I 5p. A shell may have gaps between its marks, so its centre is a mean and needn't be a level. Weight in a distant band can pull a mark far out, and the centre too.", "The shares of the highest filled and the lowest empty state are means over any states that are degenerate with them. Those within 0.3 eV can differ, since a flatter band nearby can outweigh that state.", "The rest of the states lies in shells that aren't named, such as most elements' outer s, or in no orbital, as between the atoms. Most metals' empty p shells aren't projected on, so their neighbours' counts and shares take in part of that weight.", "The d shell of Gd is wide enough to take in part of the neighbours' states, so its weight in the filled states can be too high.", "These states are calculated without spin–orbit coupling, which would split Gd 4f and I 5p.", "The remaining notes are on the crystal's structure and ground state.", "r²SCAN+rVV10 can choose the wrong magnetic order, or give one to a crystal that really has none."], "caution": "The crystal's structure or ground state is in some doubt; see the notes after the results.", "values": {"filled_shells": {"Gd 5d": {"electrons_per_atom": 2.0, "centre_eV": null, "lower_mark_eV": null, "upper_mark_eV": -0.5}, "Gd 4f": {"electrons_per_atom": 7.0, "centre_eV": -5.18, "lower_mark_eV": -5.2, "upper_mark_eV": -5.1}, "Si 3p": {"electrons_per_atom": 3.3, "centre_eV": -0.99, "lower_mark_eV": -2.3, "upper_mark_eV": -0.4}, "I 5p": {"electrons_per_atom": 5.2, "centre_eV": -3.33, "lower_mark_eV": -4.3, "upper_mark_eV": -2.3}}, "shares_within_0.3_eV_of_the_valence_band_top_percent": {"Si 3p": 47, "Gd 5d": 38, "I 5p": 9, "Gd 4f": 4, "the rest": 2}, "shares_within_0.3_eV_of_the_conduction_band_bottom_percent": {"Gd 5d": 86, "I 5p": 5, "Si 3p": 4, "Gd 4f": 2, "the rest": 3}, "shares_of_the_highest_filled_state_percent": {"Si 3p": 44, "Gd 5d": 32, "I 5p": 17, "Gd 4f": 7, "the rest": 1}, "shares_of_the_lowest_empty_state_percent": {"Gd 5d": 89, "I 5p": 3, "Si 3p": 3, "Gd 4f": 2, "the rest": 3}}, "structure": {"cell": {"a": 4.239, "c": 10.657}, "sites": [["Gd", "2d", "1/3", "2/3", 0.1482], ["Si", "1a", 0, 0, 0], ["I", "2d", "1/3", "2/3", 0.6627]], "relaxed_in": "r²SCAN+rVV10", "starting_structure": "a calculated one from the Open Quantum Materials Database"}, "ground_state": {"method": "r²SCAN+rVV10", "program": "our DFT code", "energy_above_hull_meV_per_atom": 0, "magnetic_order": "antiferromagnetic"}, "notes_on_the_results": {"notes": ["Part of Gd 5d lies far down, among the s bands, which pull its lower mark down to −7.5 eV, and can pull its centre too, which comes out at −2.33 eV, so neither is given as a value.", "The remaining notes are on the crystal's structure and ground state.", "In r²SCAN+rVV10, a gap as narrow as this crystal's is often half the real one, or less."]}, "run_times": {"this_property": ["Our DFT code, r²SCAN+rVV10 single point with density of states (10 atoms, 84 k-points, 624-point k-mesh for the density of states, spin-polarised): 3.0 min on 16 vCPUs (Intel Xeon)."]}}